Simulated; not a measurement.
{"formula": "Ag3NpI2Br6", "space_group": "C2/m", "property": "Bader charges", "method": {"name": "r²SCAN+U (U = 1 eV on Np), with Bader's analysis of the density", "program": "our DFT code", "known_error": "In our tests on over 100 crystals, our DFT code's and VASP's mean charges of an element differed by 0.01 e in the median, and by about 0.3 e at most, in perchlorates, where our DFT code's match a calculation with all the electrons."}, "notes": ["A Bader charge is not an oxidation state: in a salt it's usually smaller, and in an alloy it also counts how the atoms share the space.", "Our own script averages the atoms' charges, and gives any maximum of the density on a bond between two like atoms of a non-metal or metalloid to those atoms.", "Electrons between the atoms, as in an electride, count as an atom's unless the density has a maximum there.", "The values leave out spin–orbit coupling.", "The remaining notes are on the crystal's structure and ground state.", "The ground state's moments on neptunium are the spins alone, without the orbital moments that spin–orbit coupling brings. The real moments on neptunium, and their order, may be quite different, or they may vanish.", "r²SCAN+U can choose the wrong magnetic order, or give one to a crystal that really has none."], "caution": "The crystal's structure or ground state is in some doubt; see the notes after the results.", "values": {"mean_charges_e": {"Ag": 0.52, "Np": 2.16, "I": -0.25, "Br": -0.54}, "mean_basin_volumes_Å3": {"Ag": 20.2, "Np": 19.7, "I": 42.5, "Br": 35.9}}, "structure": {"cell": {"a": 14.306, "b": 8.154, "c": 6.575, "beta": 94.48}, "sites": [["Ag", "2a", 0, 0, 0], ["Ag", "4f", 0.25, 0.25, 0.5], ["Np", "2d", 0, 0.5, 0.5], ["I", "4i", 0.1719, 0, 0.2394], ["Br", "4i", 0.3483, 0, 0.7438], ["Br", "8j", 0.0838, 0.2549, 0.7462]], "relaxed_in": "r²SCAN+U (U = 1 eV on Np)", "starting_structure": "a calculated one from the Alexandria database"}, "ground_state": {"method": "r²SCAN+U", "program": "our DFT code", "energy_above_hull_meV_per_atom": 36, "magnetic_order": "antiferromagnetic"}, "notes_on_the_results": {"notes": ["The remaining notes are on the crystal's structure and ground state.", "The ground state's Fermi level lies about 0.2 eV below a gap of about 0.7 eV, with 2 holes between them for every 24 atoms.", "The crystal comes out as a metal with its U, which suits insulators: a U favours moments, and an order of charges or orbitals that would open a gap can be missed."]}, "run_times": {"this_property": ["Our DFT code, r²SCAN+U single point with Bader charges (24 atoms, 120 k-points, spin-polarised): 2.2 min on 16 vCPUs (Intel Xeon)."]}}